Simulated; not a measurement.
{"molecule": "Ru(chd)(CO)3", "what": "The cross section and rate for the ionisation of tricarbonyl(1,3-cyclohexadiene)ruthenium by electrons, with its polarisability, in the gas", "formula": "C9H8O3Ru", "ligands": {"chd": "1,3-cyclohexadiene", "CO": "carbonyl"}, "about": "Each species is calculated as one molecule in vacuum, in its lowest form found. Molecules are chosen to fill series, and some have never been made.", "series": ["The ions of Ru(CO)3L (L neutral), in the gas", "The ions of Ru(chd)(CO)ₙ, in the gas"], "method": {"structure": "The lowest form found of the neutral, a singlet, from starts that the learned potential OrbMol-v2 proposed. It was relaxed in ωB97X-D3(BJ), in PySCF.", "cross_section": "The binary-encounter-Bethe (BEB) model of Kim and Rudd (Phys. Rev. A 50, 3954), a formula with no fitted constant, on the binding and kinetic energies of Hartree–Fock orbitals from PySCF 2.15.1. Those are in def2-TZVP. The level with the largest share (95%) of the orbital that ωB97X-D3(BJ)'s ion lacks is moved to ωB97M-V's vertical ionisation energy, as is any that lies above that, and the others keep Hartree–Fock's energies, which are often too deep. The rates depend strongly on those levels, so they're rougher than the peak. It's the total over all the ions that a collision gives, but leaves out excitation followed by autoionisation. Orbitals of like energies are listed together. Atoms beyond Ne have that basis uncontracted, and SBKJC core potentials, after Huo and Kim (Chem. Phys. Lett. 319, 576). Ionisation from those cores is left out.", "on_G₀W₀'s_levels": "The same sum, on ωB97X-D3(BJ)'s orbitals in that basis, with their binding energies from PySCF's G₀W₀ (density-fitted, by analytic continuation), and with no level moved. Each estimates a band of the photoelectron spectrum, without spin–orbit coupling, though beyond about 20 eV a real band often breaks up into satellites. Levels that DFT puts deeper than 40 eV only keep DFT's energies, and are marked so. A level's make-up is Löwdin's, in the free atoms' orbitals.", "dipole_and_polarisability": "ωB97M-V without its VV10 term, in PySCF, with all electrons in x2c-TZVPPall and diffuse functions. The polarisability is the electronic part alone, from the dipole in small static fields."}, "checks_against_measurements": ["On 1 measured peak cross section of a transition metal's compound, BEB on Hartree–Fock's levels is off by 0.30 Å² (2.0%), but that is too few to judge. BEB on G₀W₀'s levels is off by 9.7%.", "The rates, and the cross sections away from the peak, aren't checked.", "On 23 measured first photoelectron bands of transition metals' compounds (mostly closed shells), G₀W₀ is off by a mean of 0.25 eV (2.6%) and at most 0.7 eV, which passes the limit of 5% that was set beforehand. Their deeper levels aren't checked.", "On 16 measured polarisabilities (of hydrides, halides, three metallocenes and OsO4), ωB97M-V is off by a mean of 0.31 Å³ (3.6%), which passes the limit of 6% that was set beforehand, as do its trends. It had no case like this one, so this counts as unchecked."], "vertical_ionisation_energy_eV": {"ωB97M-V": 8.09, "PBE0-D3(BJ)": 8.11, "r²SCAN-D4": 8.12, "B2GP-PLYP-D3(BJ)": 8.37}, "Hartree–Fock_orbitals_[binding_eV,kinetic_eV,electrons]": [[8.4, 41.2, 2, "moved to the ionisation energy"], [9.6, 37.4, 2], [10.3, 52.8, 2], [11.2, 59.6, 4], [12.3, 39.9, 2], [13.1, 36.5, 4], [13.7, 29.3, 2], [15.3, 34.3, 4], [16.0, 32.8, 2], [16.7, 32.9, 2], [17.2, 53.2, 6], [17.7, 50.0, 10], [18.3, 45.3, 2], [18.5, 35.9, 2], [19.2, 26.8, 2], [21.9, 67.2, 6], [22.7, 38.4, 4], [27.2, 39.4, 2], [27.8, 37.9, 2], [31.1, 37.5, 2], [41.0, 77.5, 6], [60.7, 59.6, 6], [88.1, 37.2, 2], [307.2, 436.0, 18], [562.0, 794.4, 6]], "BEB_cross_section_Å²": {"10 eV": 0.418, "12 eV": 1.32, "15 eV": 3.34, "20 eV": 7.8, "30 eV": 15.9, "50 eV": 23.3, "70 eV": 25.4, "100 eV": 25.4, "200 eV": 21.0, "500 eV": 12.7, "1000 eV": 7.83}, "its_peak": {"eV": 84, "Å²": 25.7}, "BEB_rate_coefficient_for_Maxwellian_electrons_m³_per_s": {"kT = 2 eV": {"value": 7.2e-16, "with_the_methods'_highest_and_lowest_ionisation_energies": [6.6e-16, 7.2e-16]}, "kT = 3 eV": {"value": 5e-15, "with_the_methods'_highest_and_lowest_ionisation_energies": [4.8e-15, 5e-15]}, "kT = 5 eV": {"value": 3.1e-14, "with_the_methods'_highest_and_lowest_ionisation_energies": [3e-14, 3.1e-14]}, "kT = 10 eV": {"value": 1.6e-13, "with_the_methods'_highest_and_lowest_ionisation_energies": [1.6e-13, 1.6e-13]}}, "on_G₀W₀'s_levels": {"G₀W₀_levels_[binding_eV,kinetic_eV,electrons,make-up]": [[8.1, 45.3, 2, "48% C 2p, 29% Ru 4d"], [9.0, 43.1, 2, "51% C 2p, 24% Ru 4d"], [9.0, 55.1, 2, "54% Ru 4d, 24% C 2p"], [9.3, 62.1, 2, "75% Ru 4d"], [9.6, 55.2, 2, "54% Ru 4d, 30% C 2p"], [11.3, 38.2, 2, "73% C 2p"], [12.1, 36.7, 4, "74% C 2p"], [12.8, 31.2, 2, "60% C 2p, 31% H 1s"], [13.9, 35.4, 4, "74% C 2p"], [14.6, 34.8, 2, "71% C 2p"], [15.1, 40.4, 2, "49% C 2p, 24% O 2p"], [15.4, 53.6, 10, "51% O 2p, 27% C 2p"], [15.7, 50.3, 6, "51% O 2p, 34% C 2p"], [15.9, 39.4, 2, "49% C 2p, 26% O 2p"], [16.7, 37.2, 2, "34% H 1s, 33% C 2p"], [17.4, 26.8, 2, "61% C 2p, 25% H 1s"], [18.7, 66.9, 6, "45% O 2p, 23% C 2s"], [19.9, 37.9, 4, "42% C 2p, 34% C 2s"], [23.3, 40.4, 2, "59% C 2s, 24% C 2p"], [24.0, 38.9, 2, "57% C 2s, 23% C 2p"], [26.4, 38.2, 2, "66% C 2s"], [34.5, 78.7, 6, "57% O 2s"], [53.7, 60.0, 6, "97% Ru 4p", "DFT's"], [77.1, 37.4, 2, "93% Ru 4s", "DFT's"], [281.0, 435.5, 18, "99% C 1s", "DFT's"], [525.1, 793.7, 6, "100% O 1s", "DFT's"]], "BEB_cross_section_Å²": {"10 eV": 0.706, "12 eV": 2.05, "15 eV": 4.77, "20 eV": 10.9, "30 eV": 20.4, "50 eV": 28.3, "70 eV": 30.4, "100 eV": 30.0, "200 eV": 24.4, "500 eV": 14.6, "1000 eV": 8.95}, "its_peak": {"eV": 79, "Å²": 30.5}, "BEB_rate_coefficient_for_Maxwellian_electrons_m³_per_s": {"kT = 2 eV": 1.1e-15, "kT = 3 eV": 7.2e-15, "kT = 5 eV": 4.2e-14, "kT = 10 eV": 2.1e-13}, "agreement": "Its first level, at 8.11 eV, is within 1% of ωB97M-V's vertical ionisation energy. Its peak is 19% above that on Hartree–Fock's levels, and its rate at kT = 3 eV is 45% above theirs."}, "in_ωB97M-V": {"dipole_moment_D": 2.22, "mean_polarisability_Å³": 21.4}, "atoms_in_ωB97X-D3(BJ)_Å": "Ru 0.000 0.000 0.000; C -2.631 1.335 -0.841; C -1.534 2.255 -1.405; C -0.227 1.491 -1.571; C -0.255 0.170 -2.150; C -1.266 -0.677 -1.629; C -2.089 -0.070 -0.613; H -3.495 1.288 -1.527; H -3.018 1.728 0.112; H -1.838 2.677 -2.379; H -1.364 3.114 -0.738; H 0.636 2.110 -1.843; H 0.501 -0.203 -2.845; H -1.324 -1.733 -1.905; H -2.773 -0.747 -0.089; C -0.285 1.231 1.439; O -0.510 2.004 2.249; C 1.927 0.034 -0.033; O 3.068 0.086 -0.080; C -0.078 -1.646 1.001; O -0.163 -2.623 1.588", "run_times": ["ωB97X-D3(BJ) relaxations of a neutral species, with its vibrations, and its single points in four functionals and with spin–orbit coupling, and its ions at that structure, its Hartree–Fock orbitals and its dipole in small fields, in PySCF (21 atoms): 2,054 s on 16 vCPUs (AMD EPYC).", "ωB97X-D3(BJ) single points of a neutral and its cation, with the neutral's Hartree–Fock orbitals and G0W0 levels, in PySCF (21 atoms): 399 s on 16 vCPUs (Intel Xeon)."]}